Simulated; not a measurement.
{"property": "the formation energy and dipole of a step, from a vicinal face", "crystal": "RuAl, in the B2 structure", "terrace": "(110)", "step": "the step along [001]", "vicinal_face": "(320)", "PBEsol_sizes_ang": {"terraces' width": 10.53, "step's period": 2.98, "step's height": 2.11}, "series": ["The step along [001] on RuAl(110), by the terraces' width", "The step along [001] between (110) terraces, on the (320) faces of B2 crystals, by the crystal"], "method": "Plane-wave PAW DFT in VASP 6.6.1, in r²SCAN+rVV10, PBEsol, RPBE and LDA, with the datasets Al and Ru (made for PBE), a cutoff of 400 eV and 0.3 eV of first-order Methfessel–Paxton smearing, from which the energies are extrapolated to none. In rVV10, b is 11.95. PBEsol relaxed the atoms, keeping their symmetry, until no force passed 0.010 eV/Å, with rough real-space projectors and 30 k-points in the whole zone. Each method's energy is a single point on that structure, stretched to the method's own bulk lattice, on 130 k-points in PBEsol and as dense a mesh in the others. Each slab's energy includes a small correction for the truncation of its Ewald sum. The runs have no spin. There is no spin–orbit, zero-point or thermal term. No reconstruction was tried, though some real faces and edges have one.", "definitions": "A vicinal face is a regular staircase of terraces and steps, each one layer high. The step's energy is the face's energy less that of its terraces, for each period or length of step, so it includes the steps' interaction at this spacing. The terraces' part is read from a straight line through the energies of relaxed flat slabs of 4 to 12 layers, whose single points have 874 k-points, at as many Ru atoms for the area projected on the terrace. That fit, and the mean that gives the terrace's work function, weight the thicker slabs more. The edge can end at different rows of atoms, and 2 such endings are given, from the lowest in PBEsol up. No edge with partly filled rows or swapped atoms was tried. An edge with more or less Al has an energy that depends on the chemical potentials. It's given midway between the limits that the pure elements set at 0 K, and at each limit, though other compounds may narrow that range. The dipole is the fall in the work function from the flat terrace's, times the face's area for each period of step and the vacuum's permittivity, and is positive with its positive end outward. Each slab was cut from the bulk crystal with a centre of inversion, so that its two faces are alike, and no atom is held. Lengths are in Å, and atoms are listed from the outermost in. Neighbours are those within 3.09 Å as cut. An atom's move and the mean change in its distances to them are from the slab as cut. Its d centre is the mean energy of its filled d states, relative to the Fermi level.", "known_errors": "This method missed our check against 13 measured step energies, some of which are free energies at high temperature. r²SCAN+rVV10's median error was 17% (PBEsol 11%, LDA 14%, RPBE 41%), within our mark of 20%, but only 61% of clearly different pairs came in the right order, where we asked for 80%. Its eight values on Cu, Ag, Pt and Pb were all within 20%, and two on TiN(100) within 31%. On Nb(110) it was five times the measured value, whose surface probably held oxygen. Its dipoles were 28% under the measured one on Cu(111), and 76% under on Pt(111). In PBEsol tests, steps' energies on Cu(111), Cu(100), Ru(0001), Mo(110) and Ir(111) stayed within ±1.5% in slabs 16 to 24 Å thick. Al's were up to 17% higher at 18 Å than at 24 Å with a denser k-mesh and wider smearing, and their dipoles were up to 3.5 times as large, or of the other sign. From 24 to 36 Å, four of Al's then stayed within ±3%, though their dipoles still moved by 10 to 28%. One on Ir(110) varied by ±9% from 18 to 30 Å, one on Pb(100) by ±10% from 18 to 24 Å, and one on Pb(111) by ±13% from 18 to 36 Å. On wide terraces of Cu and Ag, a k-mesh 1.7 times as dense each way moved them by 1 to 3%. Relaxing in each method moved those on Cu, Ru, Mo and TiN(100) by at most 0.5%. None of 13 steps found a lower structure when shaken in a cell twice as long.", "endings": [{"ending": "the first, in which the atom with fewest neighbours is Al, with 8, and each period has 0.5 more Al atoms than the crystal and its terraces would have", "step_energy_meV_per_period": {"r²SCAN+rVV10": -307, "PBEsol": -312, "RPBE": -256, "LDA": -351}, "step_energy_meV_per_ang": {"r²SCAN+rVV10": -102.9, "PBEsol": -104.9, "RPBE": -84.7, "LDA": -118.5}, "agreement": "The methods agree on its sign, and their range is 31% of their mean.", "step_energy_at_the_Ru-rich_limit_meV_per_period": {"r²SCAN+rVV10": 43, "PBEsol": -5, "RPBE": 59, "LDA": -37}, "step_energy_at_the_Al-rich_limit_meV_per_period": {"r²SCAN+rVV10": -657, "PBEsol": -619, "RPBE": -571, "LDA": -665}, "changes_in_PBEsol's_energy_per_period_in_numerical_checks": {"a slab about 13 Å thick in place of 18": "+5 meV (2%)", "a k-mesh about 1.25 times as coarse each way": "+2 meV (0%)", "the two flat slabs of the nearest thicknesses in place of the line through all": "-2 meV (1%)"}, "trial_with_spin": "In r²SCAN+rVV10, on the relaxation's k-mesh and begun with 1 μB on each transition-metal atom, the thinner slab kept up to 0.08 μB on an atom, and changed in energy by +0 meV for each period of step, with its terrace and all that lies beneath.", "vicinal_face's_surface_energy_J_per_m2": {"r²SCAN+rVV10": 2.504, "PBEsol": 2.324, "RPBE": 1.9, "LDA": 2.403}, "vicinal_face's_work_function_eV": {"r²SCAN+rVV10": 4.59, "PBEsol": 4.55, "RPBE": 4.35, "LDA": 4.71}, "step_dipole_debye_per_period": {"r²SCAN+rVV10": 0.209, "PBEsol": 0.218, "RPBE": 0.196, "LDA": 0.23}, "change_in_PBEsol's_dipole_on_the_thinner_slab": "-0.005 debye (2%)", "in_PBEsol": {"missing_neighbours_per_period_beyond_the_terraces'": 2.0, "fall_in_the_step's_energy_by_relaxation_meV_per_period": 190, "slab": {"face": "(320)", "atoms": {"Al": 22, "Ru": 21}, "thickness_in_the_terrace's_layers": 8.4, "cell_ang": [[2.978, 0.0, 0.0], [0.0, 10.736, 0.0], [0.0, 0.0, 29.3]], "upper_face's_atoms_that_lack_neighbours": ["Al at 1.49 0.18 23.19; 8 neighbours; moved by +0.00 -0.24 -0.13; bonds -2.2%", "Ru at 0.00 8.97 22.85; 10 neighbours; moved by +0.00 -0.11 -0.06; bonds -1.3%; d centre -1.94 eV", "Al at 1.49 6.97 22.46; 10 neighbours; moved by +0.00 -0.05 -0.04; bonds -0.6%", "Ru at 0.00 4.95 22.04; 10 neighbours; moved by +0.00 +0.00 -0.05; bonds -0.8%; d centre -1.87 eV", "Al at 1.49 2.91 21.66; 11 neighbours; moved by +0.00 +0.02 -0.01; bonds +0.0%", "Ru at 0.00 0.87 21.32; 13 neighbours; moved by +0.00 +0.04 +0.06; bonds +0.2%; d centre -2.24 eV"]}}}, {"ending": "the second, in which the atom with fewest neighbours is Ru, with 8, and each period has 0.5 fewer Al atoms than the crystal and its terraces would have", "step_energy_meV_per_period": {"r²SCAN+rVV10": 1300, "PBEsol": 1316, "RPBE": 1143, "LDA": 1379}, "step_energy_meV_per_ang": {"r²SCAN+rVV10": 436.1, "PBEsol": 441.8, "RPBE": 378.6, "LDA": 465.6}, "agreement": "The methods agree on its sign, and their range is 18% of their mean.", "step_energy_at_the_Ru-rich_limit_meV_per_period": {"r²SCAN+rVV10": 950, "PBEsol": 1008, "RPBE": 829, "LDA": 1065}, "step_energy_at_the_Al-rich_limit_meV_per_period": {"r²SCAN+rVV10": 1650, "PBEsol": 1623, "RPBE": 1458, "LDA": 1693}, "changes_in_PBEsol's_energy_per_period_in_numerical_checks": {"a slab about 13 Å thick in place of 18": "+13 meV (1%)", "a k-mesh about 1.25 times as coarse each way": "+0 meV (0%)", "the two flat slabs of the nearest thicknesses in place of the line through all": "-6 meV (0%)"}, "trial_with_spin": "In r²SCAN+rVV10, on the relaxation's k-mesh and begun with 1 μB on each transition-metal atom, the thinner slab kept up to 1.04 μB on an atom, and changed in energy by -69 meV for each period of step, with its terrace and all that lies beneath.", "vicinal_face's_surface_energy_J_per_m2": {"r²SCAN+rVV10": 3.308, "PBEsol": 3.14, "RPBE": 2.581, "LDA": 3.279}, "vicinal_face's_work_function_eV": {"r²SCAN+rVV10": 4.6, "PBEsol": 4.63, "RPBE": 4.38, "LDA": 4.85}, "step_dipole_debye_per_period": {"r²SCAN+rVV10": 0.193, "PBEsol": 0.147, "RPBE": 0.169, "LDA": 0.121}, "change_in_PBEsol's_dipole_on_the_thinner_slab": "-0.004 debye (3%)", "in_PBEsol": {"missing_neighbours_per_period_beyond_the_terraces'": 2.0, "fall_in_the_step's_energy_by_relaxation_meV_per_period": 201, "slab": {"face": "(320)", "atoms": {"Ru": 22, "Al": 21}, "thickness_in_the_terrace's_layers": 8.8, "cell_ang": [[2.978, 0.0, 0.0], [0.0, 10.736, 0.0], [0.0, 0.0, 29.3]], "upper_face's_atoms_that_lack_neighbours": ["Ru at 0.00 0.55 23.11; 8 neighbours; moved by +0.00 +0.13 -0.22; bonds -2.0%; d centre -1.85 eV", "Al at 1.49 9.12 22.84; 10 neighbours; moved by +0.00 +0.04 -0.07; bonds +0.1%", "Ru at 0.00 7.02 22.48; 10 neighbours; moved by +0.00 +0.00 -0.02; bonds +0.2%; d centre -1.79 eV", "Al at 1.49 4.90 22.10; 10 neighbours; moved by +0.00 -0.06 +0.02; bonds +0.6%", "Ru at 0.00 2.75 21.77; 11 neighbours; moved by +0.00 -0.14 +0.10; bonds +0.1%; d centre -2.09 eV", "Al at 1.49 0.75 21.10; 13 neighbours; moved by +0.00 -0.07 -0.15; bonds -1.8%"]}}}], "terrace's_surface_energy_J_per_m2": {"r²SCAN+rVV10": 2.71, "PBEsol": 2.529, "RPBE": 2.064, "LDA": 2.632}, "terrace's_work_function_eV": {"r²SCAN+rVV10": 4.83, "PBEsol": 4.8, "RPBE": 4.58, "LDA": 4.99}, "crystal's_formation_energy_eV_per_formula_unit": {"r²SCAN+rVV10": -1.4, "PBEsol": -1.23, "RPBE": -1.26, "LDA": -1.26}, "bulk_lattices_ang": {"r²SCAN+rVV10": {"a": 2.981}, "PBEsol": {"a": 2.978}, "RPBE": {"a": 3.02}, "LDA": {"a": 2.961}}, "doubts": ["Some of these results are doubtful; see the notes after them."], "notes_on_the_results": {"doubts": ["Of the second ending: In r²SCAN+rVV10, spin lowers the thinner slab by 69 meV for each period of step, so that method's values, which are without spin, aren't of its lowest state. The other methods weren't tried with spin.", "The energy is negative in r²SCAN+rVV10, PBEsol, RPBE and LDA, by which the unreconstructed terrace may be unstable against forming steps."]}, "run_times": ["r²SCAN+rVV10 fit of a bulk lattice, in VASP, 3 runs (1 to 2 atoms): 104 to 517 s each on 16 vCPUs (AMD EPYC).", "PBEsol fit of a bulk lattice, in VASP, 3 runs (1 to 2 atoms): 15 to 189 s each on 16 vCPUs (AMD EPYC).", "RPBE fit of a bulk lattice, in VASP, 3 runs (1 to 2 atoms): 18 to 158 s each on 16 vCPUs (AMD EPYC, Intel Xeon).", "LDA fit of a bulk lattice, in VASP, 3 runs (1 to 2 atoms): 18 to 156 s each on 16 vCPUs (AMD EPYC).", "PBEsol relaxation of a slab, in VASP, 4 runs (31 to 43 atoms): 236 to 674 s each on 32 vCPUs (AMD EPYC, Intel Xeon).", "r²SCAN+rVV10 single point of a slab, in VASP, 6 runs (31 to 43 atoms): 104 to 2,474 s each on 32 vCPUs (AMD EPYC, Intel Xeon).", "PBEsol relaxation of a slab, in VASP, 9 runs (8 to 24 atoms): 111 to 1,452 s each on 16 vCPUs (AMD EPYC, Intel Xeon).", "r²SCAN+rVV10 single point of a slab, in VASP, 13 runs (8 to 24 atoms): 397 to 4,839 s each on 16 vCPUs (AMD EPYC, Intel Xeon).", "PBEsol single point of a slab, in VASP, 6 runs (31 to 43 atoms): 362 to 785 s each on 32 vCPUs (AMD EPYC).", "PBEsol single point of a slab, in VASP, 9 runs (8 to 24 atoms): 144 to 1,355 s each on 16 vCPUs (AMD EPYC, Intel Xeon).", "RPBE single point of a slab, in VASP, 2 runs (43 atoms): 791 to 811 s each on 32 vCPUs (AMD EPYC).", "RPBE single point of a slab, in VASP, 9 runs (8 to 24 atoms): 93 to 2,835 s each on 16 vCPUs (AMD EPYC, Intel Xeon).", "LDA single point of a slab, in VASP, 2 runs (43 atoms): 956 to 985 s each on 32 vCPUs (AMD EPYC).", "LDA single point of a slab, in VASP, 9 runs (8 to 24 atoms): 147 to 1,608 s each on 16 vCPUs (AMD EPYC, Intel Xeon)."]}